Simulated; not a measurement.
{"formula": "K3Co2H9", "space_group": "P6_3/mmc", "property": "refractive index and optical absorption", "method": {"name": "r²SCAN by independent particles, moved to HSE06's gap, without excitons, local fields, phonons or spin–orbit coupling", "program": "dft"}, "notes": ["The onsets share the error of HSE06's gap. In our tests on eight compounds of Cr, Fe, Co or Ni without moments, HSE06's gap was always wider than the measured one, by 0.5 to 2.3 eV, about as much as it lay above plain r²SCAN's.", "The remaining notes are on the crystal's structure and ground state.", "The gap in r²SCAN is typically 20 to 30% too narrow, by our tests."], "caution": "Some of these results are doubtful; see the notes after them.", "values": {"refractive_index_at_long_wavelengths": 1.68, "electronic_permittivity": 2.82, "refractive_index_at_589_nm": 1.71, "refractive_index_at_589_nm_by_polarisation": {"across c": 1.67, "along c": 1.79}, "birefringence_at_long_wavelengths": 0.109, "birefringence_at_589_nm": 0.122, "abbe_number": 31, "onset_of_direct_absorption_at_1_per_μm_eV": 3.99, "onset_above_band_gap_eV": 0.09, "onset_of_direct_absorption_at_10_per_μm_eV": 6.25, "direct_absorption_at_589_nm_per_μm": 0, "efficiency_of_an_ideal_solar_cell_0.5_μm_thick_by_direct_absorption_percent": 0.0}, "structure": {"cell": {"a": 5.561, "c": 13.65}, "sites": [["K", "2b", 0, 0, 0.25], ["K", "4f", "1/3", "2/3", 0.0829], ["Co", "4f", "1/3", "2/3", 0.669], ["H", "6h", 0.5354, 0.0708, 0.25], ["H", "12k", 0.2116, 0.4232, 0.6009]], "relaxed_in": "r²SCAN", "starting_structure": "a calculated one from the Alexandria database"}, "ground_state": {"method": "r²SCAN", "program": "dft", "energy_above_hull_meV_per_atom": 0, "magnetic_order": "none"}, "notes_on_the_results": {"notes": ["The shift to HSE06's gap, of 2.06 eV, is probably set by d or f levels. It would then be false for the other transitions, and this spectrum far from the real one.", "Every transition is moved up by 2.06 eV, which makes the least direct gap 3.91 eV, as in HSE06. That is also its band gap, to within 0.02 eV.", "The transition across r²SCAN's least direct gap, at M, is forbidden or nearly so: its Kane energy 2|p|²/m is under 0.01 eV. The first transition at that point whose mean Kane energy is 1 eV or more lies 2.58 eV higher.", "The polarisations' onsets lie close together: their spread, from where one reaches 1 per μm to where all do, is 0.04 eV.", "Up to 11 eV, the mean ε₂, smoothed by 0.1 eV, has peaks of 0.34 at 4.5 eV, 6.6 at 6.6 eV, 4.5 at 8.5 eV and 2.4 at 10.3 eV.", "The shift exceeds the gap that it corrects, so the strength of the absorption near the edge is uncertain.", "If this gap lies between the filled and the empty d levels of Co, HSE06 may overstate it, since in pyrite it sets such levels over 1 eV farther apart than GW does (Zhang and Jiang, 2021, Front. Chem. 9, 747972). The onsets would then be too high, and the index too low."], "on_the_method": {"known_error": "In our test on pyrite, in which so large a shift was set by d levels, this method put the edge of absorption over 1 eV too high."}}, "run_times": {"this_property": ["HSE06 single point with band energies (28 atoms, 32 k-points, bands at 2 k-points): 39 s on 16 vCPUs (Intel Xeon).", "r²SCAN single point with independent-particle optics (28 atoms, 50 k-points, 171 bands, k·p interpolation between the k-points): 2.2 min on 4 vCPUs (Intel Xeon).", "r²SCAN single point with independent-particle optics (28 atoms, 50 k-points, 1 k-point for the optics, 60 empty bands): 22 s on 4 vCPUs (Intel Xeon).", "Together these used 21 vCPU-minutes."]}}